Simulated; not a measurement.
{"formula": "KNaS", "space_group": "Pnma", "property": "point defect", "of": {"defect": "interstitial H"}, "method": {"name": "r²SCAN supercell at one k-point, searched from several starting structures in PBEsol, corrected for its size, and set against HSE06's band edges", "program": "VASP 6.6.1, with our DFT code for the band edges and the permittivity, and pydefect 0.10.1 for the correction"}, "notes": ["Charges from +1 to −1 were calculated, in a supercell of 48 atoms whose images lie 11.4 Å apart. There, at one mean-value k-point, away from Γ, VASP relaxed ten defect structures with PBEsol, and then, with r²SCAN, the best at each charge that the defect held. A relaxation stops, often at its first step in the second functional, once it is predicted to gain under 4 meV more in the first or 8 meV in the second, and that gain is counted. One that runs out of steps may have up to 50 meV left. The size correction (after Kumagai and Oba) uses a static permittivity of 7.4 to 8.1 by axis.", "Aligned by the mean electrostatic potential, HSE06's valence-band top lies 0.43 eV below r²SCAN's, and its conduction-band bottom 0.04 eV below r²SCAN's, whose gap is 3.23 eV with the supercell's settings. Unless it is said below, a deep level stays put while those edges move, so its depth changes by that edge's shift.", "Only its likeliest places were calculated, so a lower one may have been missed. Only the nearest neighbours are listed, so longer bonds may be left out. HSE06 often makes so wide a gap too narrow, by a few tenths of an eV or, in the widest, by over 2 eV, so levels may lie further from one edge or both than is given, and one just inside the true gap may be missed. The edges' error also passes into the formation energies of charged states, and of those with a shallow or localised carrier.", "The remaining notes are on the crystal's structure and ground state.", "The gap in r²SCAN is typically 20 to 30% too narrow, by our tests."], "caution": "Some of these results are doubtful; see the notes after them.", "values": {"host_band_gap_eV": 3.62, "stable_charges": [1, 0, -1], "transition_levels": [{"charges": "+1/0", "above_valence_band_eV": 2.01, "below_conduction_band_eV": 1.6, "kind": "electron localised at the defect"}, {"charges": "0/-1", "above_valence_band_eV": null, "below_conduction_band_eV": null}], "formation_energy_with_fermi_level_at_valence_band_top_eV": {"+1": -0.25, "0": 1.76, "-1": 4.69}, "formation_energy_with_fermi_level_in_mid_gap_eV": 1.56, "growth_for_these_energies": {"favours_the_defect": "most", "chemical_potentials_from_elements_at_0_K_eV": {"H": -0.71}, "in_equilibrium_with": ["H₂ gas at 1000 K and 1 bar"]}, "unpaired_electrons": {"+1": 0, "0": 1, "-1": 0}, "capture_of_a_carrier": {"charge_before": 0, "captures": "hole", "zero_phonon_line_eV": 2.01, "relaxation_energy_eV": 1.66, "mean_phonon_energy_meV": 125, "huang_rhys_factor": 13.3, "classical_barrier_to_nonradiative_capture_eV": 0.02, "emission_peak_if_radiative_eV": null, "emission_width_at_300_K_eV": null}}, "structure": {"cell": {"a": 7.783, "b": 4.632, "c": 8.297}, "sites": [["K", "4c", 0.0121, 0.25, 0.1845], ["Na", "4c", 0.146, 0.25, 0.5757], ["S", "4c", 0.282, 0.25, 0.8953]], "relaxed_in": "r²SCAN", "starting_structure": "a calculated one from the Materials Project"}, "ground_state": {"method": "r²SCAN", "program": "our DFT code", "energy_above_hull_meV_per_atom": 0, "magnetic_order": "none"}, "notes_on_the_results": {"notes": ["At the level (+1/0) the electron is localised in an antibonding orbital around one S (one with 1 H, 5 K and 4 Na neighbours). Its energy is taken from the orbital that it fills, in the distorted cell with that orbital empty, since r²SCAN would spread it out, and moves with the conduction-band bottom from r²SCAN to HSE06. The level (0/−1) isn't settled, since if the localised electron comes out too deep, it comes out too near the conduction band. The crossing (+1/−1) doesn't depend on that, and lies 2.47 eV above the valence-band top.", "At a charge of +1, it has 1 S at 1.37 Å. At a charge of −1, it has 1 Na at 2.04 Å and 3 K at 2.38 to 2.42 Å. At a charge of 0 the defect has the localised electron. 42% of its orbital is on one S, with 26% on one H and 6% on another S, up to 4.8 Å away. The first S's bond to H, of 1.37 Å, lengthens by 0.40 Å, its 4 bonds to Na, of 2.93 to 3.15 Å, shorten by between 0.09 and 0.28 Å, and its 5 bonds to K, of 3.31 to 3.46 Å, change by between −0.13 and +0.05 Å. The S moves 0.21 Å relative to those neighbours.", "At a charge of 0 the defect can capture a hole from the valence-band top, which frees 2.01 eV. The atoms then move, by 2.8 amu^½ Å in mass-weighted distance, and give 1.66 eV to phonons, so the emission peaks at 0.36 eV. Of that relaxation, 0.25 eV is the correction for the cell's size, mostly for the ions' polarisation beyond it. The motion and its forces are only those within the cell. By the forces that set off that motion, the phonons' mean energy is 125 meV, and so the Huang–Rhys factor is 13. That makes the band 1.07 eV wide at half its height in the cold, and 1.08 eV at 300 K. The two states' parabolas cross 0.02 eV up, which is the classical barrier to capture without light. Any error in HSE06's gap passes into these energies. Stiff modes rule the phonons' mean energy, so the Huang–Rhys factor is a lower bound. By these energies so much of what the capture frees goes to phonons that it would hardly give light, so its peak and width are only for information. The hole is taken from its band's edge, though by this method it first traps itself in this crystal, by 0.27 eV, which would lower the zero-phonon line by as much. In our tests in GaN, this method's emission peaks were 0.15 to 0.9 eV too low.", "These numbers aren't settled, and are only for information. Counted from the valence-band top, the runs put the level (0/−1) at 2.93 eV.", "H₂ is taken as no richer than at 1000 K and 1 bar, and all else is at 0 K. Steam and hydrogen's other gaseous compounds are counted only as solids at 0 K, so in a crystal that hydrogen reduces easily the true formation energy is higher. With the Fermi level less than 0.25 eV above the valence-band top its energy is below zero, so it would form until it had pushed the Fermi level back."], "on_the_method": {"known_error": "This sort of defect wasn't checked systematically, but donors' levels deeper than 0.1 eV were 0.4 eV from measured ones on average, and anion vacancies' 0.6 eV; formation energies were 0.5 eV off for Schottky and Frenkel pairs, nearly all in halides, and a like calculation of neutral oxygen vacancies was 0.8 eV off."}}, "run_times": {"this_property": ["Our DFT code, r²SCAN single point (12 atoms, 45 k-points): 6 s on 4 vCPUs (Intel Xeon Platinum 8488C).", "Our DFT code, HSE06 single point (12 atoms, 16 k-points): 25 s on 16 vCPUs (Intel Xeon).", "Our DFT code, r²SCAN single point with band energies (12 atoms, 72 k-points, bands at 4 k-points): 12 s on 4 vCPUs (Intel Xeon).", "Our DFT code, r²SCAN DFPT Γ-point phonons, permittivity and Born charges with their ground state (12 atoms, 45 k-points, further k-points of its own for the field's response): 42 s on 4 vCPUs (AMD EPYC 9R45).", "pydefect, finite-size charge corrections, 14 runs: 2 to 4 s each on 4 vCPUs, summing to 35 s.", "Its runs, timed or not, include those on the perfect crystal, and any on an element, but not those behind its hull of competing phases."]}}